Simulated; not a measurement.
{"formula": "CsNi2Se3", "space_group": "P-3m1", "property": "effective masses", "method": {"name": "r²SCAN+rVV10 without spin–orbit coupling or phonons, as the bare bands' conductivity masses, averaged over each edge's carriers at 300 K", "program": "The DFT code and BoltzTraP2 26.3.1", "known_error": "We have no test on the edges of a gap that may lie between d levels, whose masses depend strongly on the functional."}, "notes": ["A carrier's mass is the harmonic mean over directions.", "The distance to the next band is the least at one k-point, among the states within 0.1 eV of the edge."], "caution": "Some of these results are doubtful; see the notes after them.", "structure": {"cell": {"a": 6.969, "c": 7.211}, "sites": [["Cs", "2d", "1/3", "2/3", 0.3949], ["Ni", "1a", 0, 0, 0], ["Ni", "3e", 0.5, 0, 0], ["Se", "6i", 0.1708, 0.8292, 0.8349]], "relaxed_in": "r²SCAN+rVV10", "starting_structure": "a calculated one from the Alexandria database"}, "values": {"electron_mass_mₑ": 0.64, "electron_masses_by_direction_mₑ": {"in the ab plane": 0.43, "along c": 35}, "electron_density_of_states_mass_mₑ": 3.3, "effective_density_of_conduction_states_at_300_K_per_cm3": 1.5e+20, "conduction_bottom_at": "M", "distance_to_the_next_conduction_band_eV": 0.46, "hole_mass_mₑ": 2.9, "hole_masses_by_direction_mₑ": {"in the ab plane": 2.5, "along c": 4.0}, "hole_density_of_states_mass_mₑ": 6.6, "effective_density_of_valence_states_at_300_K_per_cm3": 4.2e+20, "valence_top_at": "K", "distance_to_the_next_valence_band_eV": 0.0}, "ground_state": {"method": "r²SCAN+rVV10", "program": "dft", "energy_above_hull_meV_per_atom": 14, "magnetic_order": "none"}, "notes_on_the_results": {"notes": ["With spin–orbit coupling the valence top is at M, so the holes' masses may differ from these.", "The remaining notes are on the crystal's structure and ground state.", "Another structure of this formula, one built by analogy with a form of CsPt₂Se₃, in space group R-3m, lies 7 meV per atom below the crystal.", "At its size, the gap in r²SCAN+rVV10 is typically 20 to 40% too narrow, by our tests, and can be under half the real one."]}, "run_times": {"this_property": ["r²SCAN+rVV10 single point with band energies, 6 runs (12 atoms, 5×5×5 k-mesh): from 12 s (bands at 27 k-points) to 30 s (bands at 320 k-points) on 16 vCPUs (Intel Xeon), summing to 2.1 min.", "r²SCAN+rVV10 single point with band energies (12 atoms, 5×5×5 k-mesh, bands at 1 k-point): 31 s on 4 vCPUs (Intel Xeon).", "BoltzTraP2, band interpolation and Boltzmann transport (12 atoms, 8 bands, 651 irreducible k-points): 18 s on 4 vCPUs (AMD EPYC).", "Together these used 36 vCPU-minutes."]}}